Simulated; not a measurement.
{"formula": "KEuHgSe3", "space_group": "Cmcm", "property": "band gap", "method": {"name": "HSE06, without phonons or spin–orbit coupling", "program": "our DFT code", "known_error": "In our tests on three rock-salt chalcogenides of divalent europium, HSE06's gap was 1 to 1.5 eV narrower than the measured one, and we have no test on its other compounds."}, "notes": ["Whether the gap is direct is judged in the zone of the magnetic cell, which is twice as large as the crystal's primitive cell and folds its bands.", "With divalent europium this gap depends on the code: VASP's is usually about 0.3 eV narrower than our DFT code's.", "HSE06 with spin–orbit coupling isn't set up here for magnets.", "Spin–orbit coupling, which is left out, may change this gap.", "The remaining notes are on the crystal's structure and ground state.", "r²SCAN puts Eu's filled 4f levels too high, which narrows the gap of a compound of divalent Eu or closes it, and its volume can be 5% too small."], "caution": "The crystal's structure or ground state is in some doubt; see the notes after the results.", "values": {"band_gap_eV": 0.28, "gap_type": "indirect", "least_direct_gap_eV": 0.59, "band_gap_with_spin_orbit_eV": null}, "structure": {"cell": {"a": 4.288, "b": 14.4, "c": 11.21}, "sites": [["K", "4c", 0, 0.2523, 0.25], ["Eu", "4a", 0, 0, 0], ["Hg", "4c", 0, 0.5437, 0.25], ["Se", "4c", 0, 0.926, 0.25], ["Se", "8f", 0, 0.3638, 0.5506]], "relaxed_in": "r²SCAN+rVV10", "starting_structure": "a calculated one from the Alexandria database"}, "ground_state": {"method": "r²SCAN+rVV10", "program": "our DFT code", "energy_above_hull_meV_per_atom": 40, "band_gap_eV": 0.0, "band_gap_with_spin_orbit_eV": 0.0, "magnetic_order": "antiferromagnetic", "kind_of_order_is_decided_in_this_method": false}, "notes_on_the_results": {"notes": ["The remaining notes are on the crystal's structure and ground state.", "The magnetic order is undecided, since the lowest states are too close to rank with confidence.", "r²SCAN+rVV10 can choose the wrong magnetic order in a metal."]}, "run_times": {"this_property": ["Our DFT code, HSE06 single point with band energies, 3 runs (24 atoms, 12 k-points, spin-polarised): from 48 s (bands at 5 k-points) to 51 s (bands at 4 k-points) on 32 vCPUs (AMD EPYC), summing to 2.5 min.", "Our DFT code, PBEsol+U single point (24 atoms, 4 k-points, spin-polarised): 17 s on 4 vCPUs (AMD EPYC).", "Our DFT code, PBEsol+U search for the lowest filling of the orbitals (24 atoms, 4 k-points, spin-polarised, light settings): 7.8 min on 4 vCPUs (AMD EPYC).", "Our DFT code, PBEsol+U single point (24 atoms, 4 k-points, spin-polarised): 8 s on 4 vCPUs (AMD EPYC).", "Together these used 1.9 vCPU-hours."]}}